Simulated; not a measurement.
{"formula": "Na3GaRh2O6", "space_group": "C2/m", "property": "band gap", "method": {"name": "HSE06, without phonons or spin–orbit coupling, but for the values that name the coupling", "program": "dft", "known_error": "In our tests on 13 compounds of Ru, Rh or Os without moments, to which it gave under 2.3 eV, HSE06's gap was always wider than the measured one, by 0.35 eV on average."}, "notes": ["If this gap lies between the filled and the empty d levels of Rh, excitations within that shell can absorb light far below it.", "HSE06's band edges were sought on its k-mesh, at points where the ground state's bands lie at or near their edges, and where its own levels pointed to a narrower gap. So a place that symmetry doesn't fix is usually taken from those bands, and is only rough.", "Coordinates of k are in the reciprocal axes of the conventional cell."], "values": {"band_gap_eV": 3.77, "gap_type": "indirect", "valence_top_at": "zone-boundary point k = (0, 1, 0.5)", "conduction_bottom_at": "near k = (0.24, 1, 0.32)", "least_direct_gap_eV": 3.81, "least_direct_gap_at": "near k = (0.14, 1, 0.36)", "band_gap_with_spin_orbit_eV": 3.76}, "structure": {"cell": {"a": 5.315, "b": 9.204, "c": 5.481, "beta": 108.83}, "sites": [["Na", "2a", 0, 0, 0], ["Na", "4g", 0, 0.3298, 0], ["Ga", "2d", 0, 0.5, 0.5], ["Rh", "4h", 0, 0.1666, 0.5], ["O", "4i", 0.2395, 0, 0.7006], ["O", "8j", 0.2303, 0.3364, 0.7001]], "relaxed_in": "r²SCAN", "starting_structure": "a calculated one from the Alexandria database"}, "ground_state": {"method": "r²SCAN", "program": "dft", "energy_above_hull_meV_per_atom": 0, "band_gap_eV": 2.17, "magnetic_order": "none"}, "notes_on_the_results": {"notes": ["The gap with spin–orbit coupling is HSE06's, less the 0.01 eV that the coupling takes from the gap in r²SCAN on this structure."]}, "run_times": {"this_property": ["HSE06 single point with band energies (12 atoms, 84 k-points, bands at 8 k-points): 26 s on 16 vCPUs (Intel Xeon).", "r²SCAN+SOC single point with band energies (12 atoms, 84 k-points, with a search for the band edges over many further k-points): 14 s on 16 vCPUs (Intel Xeon).", "Together these used 11 vCPU-minutes.", "Of these, the runs added for a study of the band edges with spin–orbit coupling (methods run: r²SCAN+SOC) used 3.7 vCPU-minutes.", "A calculation may also rest on runs that weren't added for it."]}}